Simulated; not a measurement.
{"series": "Loss of CH2Ph from MMe2(CH2Ph) as a radical, in the gas", "what_changes": "the central atom, M", "about": "These values are gathered from the members' own records, and the series may have further members that aren't given here. A pair of members is compared in the methods that have both. The methods disagree on it if two put it in opposite orders, each by more than any stated margin, and it's otherwise too close to tell if one is within that margin. Signs are counted likewise. A percentage is null where the mean size is within the margin. Agreement between methods doesn't show that they're right.", "quantities": [{"quantity": "the reaction's enthalpy at 298 K, in kJ/mol", "methods_and_checks": ["Single points, in Gaussian bases, on PBE0-D3(BJ) structures, with shared vibrational and spin–orbit terms. CCSD(T) is in a triple-zeta basis, with MP2's correction to quadruple zeta. A member may never have been made. The check that follows covers only the members that are marked as within it. On 36 measured main-group bond enthalpies (nearly all to H, halogens or alkyls, and none of them to Ga or In), ωB97M-V is off by a mean of 10 kJ/mol (3.1%), and passes the marks that were set beforehand."], "members": [{"member": "BMe2(CH2Ph)", "ωB97M-V": 386.7, "PBE0-D3(BJ)": 364.5, "r²SCAN-D4": 342.4, "ωB97M(2)": 386.9, "CCSD(T)": 378.5}, {"member": "AlMe2(CH2Ph)", "ωB97M-V": 305.5, "PBE0-D3(BJ)": 280.4, "r²SCAN-D4": 268.9, "ωB97M(2)": 303.1, "CCSD(T)": 296.2}, {"member": "GaMe2(CH2Ph)", "ωB97M-V": 265.3, "PBE0-D3(BJ)": 254.7, "r²SCAN-D4": 240.5, "ωB97M(2)": 273.1, "CCSD(T)": 272.1}, {"member": "InMe2(CH2Ph)", "ωB97M-V": 220.2, "PBE0-D3(BJ)": 207.6, "r²SCAN-D4": 190.7, "ωB97M(2)": 225.0, "CCSD(T)": 221.8}], "agreement": {"margin": 4.0, "all methods": {"on_each_member's_sign": {"agree": 4, "disagree": 0}, "on_each_pair's_order": {"agree": 6, "disagree": 0}}, "PBE0-D3(BJ) against ωB97M-V": {"on_each_member's_sign": {"agree": 4, "disagree": 0}, "on_each_pair's_order": {"agree": 6, "disagree": 0}, "mean_difference": -17.6, "mean_absolute_difference_as_percent_of_the_mean_size": 6.0, "mean_absolute_difference_in_changes_between_members_as_percent_of_their_mean_size": 9.8}, "r²SCAN-D4 against ωB97M-V": {"on_each_member's_sign": {"agree": 4, "disagree": 0}, "on_each_pair's_order": {"agree": 6, "disagree": 0}, "mean_difference": -33.8, "mean_absolute_difference_as_percent_of_the_mean_size": 11.5, "mean_absolute_difference_in_changes_between_members_as_percent_of_their_mean_size": 12.2}, "ωB97M(2) against ωB97M-V": {"on_each_member's_sign": {"agree": 4, "disagree": 0}, "on_each_pair's_order": {"agree": 6, "disagree": 0}, "mean_difference": 2.6, "mean_absolute_difference_as_percent_of_the_mean_size": 1.3, "mean_absolute_difference_in_changes_between_members_as_percent_of_their_mean_size": 6.5}, "CCSD(T) against ωB97M-V": {"on_each_member's_sign": {"agree": 4, "disagree": 0}, "on_each_pair's_order": {"agree": 6, "disagree": 0}, "mean_difference": -2.27, "mean_absolute_difference_as_percent_of_the_mean_size": 2.2, "mean_absolute_difference_in_changes_between_members_as_percent_of_their_mean_size": 10.8}}}, {"quantity": "the length of the bond that breaks, in Å", "methods_and_checks": ["Relaxed in PBE0-D3(BJ), in the DFT code. On 33 measured gas-phase bond lengths, PBE0-D3(BJ) is off by a mean of 0.009 Å (0.5%), and passes the marks that were set beforehand."], "members": [{"member": "BMe2(CH2Ph)", "PBE0-D3(BJ)": 1.581}, {"member": "AlMe2(CH2Ph)", "PBE0-D3(BJ)": 1.977}, {"member": "GaMe2(CH2Ph)", "PBE0-D3(BJ)": 1.989}, {"member": "InMe2(CH2Ph)", "PBE0-D3(BJ)": 2.198}]}]}